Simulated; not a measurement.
{"formula": "K2NaRuF6", "space_group": "P2_1/c", "property": "relaxed structure and formation energy", "method": {"name": "r²SCAN", "program": "dft", "known_error": "On oxides and halides in our tests, it missed measured formation enthalpies by 0.07 eV per atom and volumes by 1% on average. Its competing phases and elements may have used any of our builds. Put on one zero, their energies agreed within 0.13 meV per atom in nine of ten, but about one magnetic run in fifty ended in another state."}, "notes": ["A learned potential took the relaxation's first steps, and DFT finished it. No distortion of lower symmetry was looked for, except any that an order of spins or orbitals brings, so the crystal may be unstable against one.", "The hull is built from a list of measured and predicted phases of these elements, in the same method. Most of those were relaxed by a learned potential and then loosely by DFT, which in a few left the potential's cell as it was.", "In our tests the cohesive energies of 22 transition metals missed by 0.4 eV per atom on average, and a compound carries its elements' errors in proportion.", "A label such as F1 counts that element's sites, in the structure's order.", "The formation energy is relative to bcc K, bcc Na, hcp Ru and F₂ molecules.", "Its gap is called direct or indirect in the zone of the magnetic cell, which is twice as large as the crystal's primitive cell and folds its bands.", "The calculation leaves out spin–orbit coupling, which is strong on Ru, and can change or remove the moments, and with them the order and any gap.", "r²SCAN can choose the wrong magnetic order, or give one to a crystal that really has none."], "caution": "Some of these results are doubtful; see the notes after them.", "structure": {"cell": {"a": 5.848, "b": 5.846, "c": 10.353, "beta": 124.48}, "sites": [["K", "4e", 0.2498, 0.0116, 0.75], ["Na", "2a", 0, 0, 0], ["Ru", "2d", 0.5, 0, 0.5], ["F", "4e", 0.242, 0.0016, 0.2608], ["F", "4e", 0.2346, 0.6964, 0.0096], ["F", "4e", 0.3135, 0.2248, 0.0096]], "relaxed_in": "r²SCAN", "before_relaxation": {"source": "a calculated one from the Open Quantum Materials Database", "space_group": "P2_1/c", "cell": {"a": 5.781, "b": 5.795, "c": 10.087, "beta": 124.75}, "sites": [["K", "4e", 0.2551, 0.0274, 0.7497], ["Na", "2a", 0, 0, 0], ["Ru", "2d", 0.5, 0, 0.5], ["F", "4e", 0.2134, 0.0028, 0.2603], ["F", "4e", 0.2443, 0.7016, 0.0234], ["F", "4e", 0.3261, 0.2215, 0.027]]}}, "values": {"formation_energy_eV_per_atom": -2.648, "energy_above_hull_meV_per_atom": 0, "cohesive_energy_eV_per_atom": 4.08, "band_gap_eV": 0.86, "gap_is_direct": true, "least_direct_gap_eV": 0.86, "density_g_per_cm3": 3.6, "volume_Å3_per_atom": 14.59, "magnetic_order": "antiferromagnetic", "kind_of_order_is_decided_in_this_method": false, "net_moment_μB_per_formula_unit": 0.0, "dimensions_of_bonding": 3, "is_polar": false, "nearest_neighbours_Å": {"Ru–F": 1.98, "Na–F": 2.21, "K–F": 2.73}, "neighbours": {"K": "12 F at 2.73 to 3.30 Å [distorted KF₁₂ cuboctahedron]", "Na": "6 F (4 at 2.21 and 2 at 2.23 Å) [NaF₆ octahedron]", "Ru": "6 F (4 at 1.98 and 2 at 2.04 Å) [RuF₆ octahedron]", "F1": "1 Ru at 2.04 Å, 1 Na at 2.23 Å and 4 K at 2.82 to 3.04 Å", "F2": "1 Ru at 1.98 Å, 1 Na at 2.21 Å and 4 K at 2.73 to 3.30 Å", "F3": "1 Ru at 1.98 Å, 1 Na at 2.21 Å and 4 K at 2.73 to 3.30 Å"}, "shortest_distances_of_other_pairs_Å": {"K–Na": 3.56, "K–Ru": 3.56}, "lowest_mixture_of_other_formulas": [{"formula": "K2RuF6", "space_group": "P-3m1", "share_of_atoms": 0.675, "formation_energy_eV_per_atom": -2.597, "structure_is_by_analogy": true}, {"formula": "NaF", "space_group": "Fm-3m", "share_of_atoms": 0.2, "formation_energy_eV_per_atom": -2.951, "structure_is_from": "the Materials Project"}, {"formula": "KF", "space_group": "Fm-3m", "share_of_atoms": 0.1, "formation_energy_eV_per_atom": -2.929, "structure_is_from": "the Materials Project"}, {"formula": "Ru", "share_of_atoms": 0.025}], "energy_above_that_mixture_meV_per_atom": -12}, "notes_on_the_results": {"notes": ["The lowest orders that were compared lie within 1 meV per magnetic atom of each other, so in this method the crystal would order only below about 10 K, if at all, unless other pairs of spins couple more strongly.", "Through its 6 F, Na shares corners with 6 Ru. Through its 6 F, Ru shares corners with 6 Na. That count leaves out K.", "Another structure of this formula, one from the Materials Project in space group Fm-3m, lies 3 meV per atom above the crystal, which counts as a tie, and has nearly the same volume.", "The magnetic order is undecided, since the lowest states are too close to rank with confidence.", "The gap depends on the order: in r²SCAN and on the same k-points, another state, with a net moment of 1.0 μB per formula unit, has a gap that is 0.06 eV narrower.", "Without a U, the gap in r²SCAN of a compound with moments on an open d shell can be several times too narrow."]}, "run_times": {"relaxation_and_ground_state": ["The learned potential PET-MAD, first guess at the structure, which DFT may not use (20 atoms): 9 s on 4 vCPUs (Intel Xeon).", "r²SCAN single point, 3 runs (20 atoms, 36 k-points): from 10 s (light settings) to 36 s (spin-polarised) on 4 vCPUs (Intel Xeon), summing to 67 s.", "r²SCAN single point, 11 runs (spin-polarised): from 6 s (20 atoms, 48 k-points, light settings) to 37 s (20 atoms, 192 k-points) on 16 vCPUs, summing to 3.1 min.", "r²SCAN relaxation, 5 runs (spin-polarised): from 19 s (20 atoms, 150 k-points, 2 steps) to 1.8 min (40 atoms, 75 k-points, 2 steps) on 16 vCPUs (Intel Xeon), summing to 4.6 min.", "r²SCAN single point with band energies, 2 runs (40 atoms, 75 k-points, spin-polarised): 84 s (bands at 52 k-points) and 2.1 min (bands at 147 k-points) on 16 vCPUs (Intel Xeon).", "Together these used 3.1 vCPU-hours."]}}